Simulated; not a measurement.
{"formula": "InP3", "space_group": "R-3m", "property": "orbital make-up of the electronic states", "method": {"name": "r²SCAN, with Löwdin's projections of the states", "program": "our DFT code", "known_error": "In our tests on 61 crystals, our DFT code and VASP agreed within 0.05 eV on a centre and 1 point on a share nine times in ten, but another choice of orbitals often changes a share by 10 to 60% of itself, and typically moves a centre by 0.1 eV, or by 0.3 for an early metal's d and 0.7 for a metal's p."}, "notes": ["Our DFT code projects the states on free atoms' orbitals, made orthogonal by Löwdin's method, and our own script averages over energy, so counts and shares are approximate.", "A shell's centre is the mean energy of the middle 80% of its filled states, over all its element's atoms, and its marks are the means around their 10% and 90% points. Its count includes its share of the bonds, so a formally empty shell has one too.", "Energies are from the Fermi level, and states are counted down to −17 eV. A shell may have gaps between its marks, so its centre is a mean and needn't be a level. Weight in a distant band can pull a mark far out, and the centre too.", "Densities of states are of both spins, and are converged to about 5%, except beside narrow peaks and in dips. Those at the Fermi level are averaged over about 0.1 eV, so beside a steep edge they take in its tail.", "The rest of the states lies in shells that aren't named, such as most elements' outer s, or in no orbital, as between the atoms.", "These states are calculated without spin–orbit coupling, which would split In 5p."], "structure": {"cell": {"a": 7.485, "c": 10.083}, "sites": [["In", "6c", 0, 0, 0.2286], ["P", "18h", 0.1488, 0.8512, 0.5529]], "relaxed_in": "r²SCAN", "starting_structure": "a measured one from the Crystallography Open Database"}, "values": {"filled_shells": {"In 5s": {"electrons_per_atom": 1.1, "centre_eV": -5.58, "lower_mark_eV": -9.9, "upper_mark_eV": -2.2}, "In 5p": {"electrons_per_atom": 1.7, "centre_eV": null, "lower_mark_eV": null, "upper_mark_eV": -0.9}, "P 3p": {"electrons_per_atom": 3.4, "centre_eV": -3.63, "lower_mark_eV": -9.0, "upper_mark_eV": -0.8}}, "states_at_the_fermi_level_per_eV_per_atom": 0.1, "mean_states_per_eV_per_atom_in_ranges_from_the_fermi_level": {"−1.5 to 0 eV": 0.5, "−0.3 to 0 eV": 0.21, "0 to 0.3 eV": 0.048, "0 to 1.5 eV": 0.1}, "shares_at_the_fermi_level_percent": {"P 3p": 76, "In 5s": 8, "In 5p": 6, "the rest": 10}, "states_at_the_fermi_level_per_eV_per_atom_of_its_element": {"In 5s": 0.032, "In 5p": 0.025, "P 3p": 0.11}}, "ground_state": {"method": "r²SCAN", "program": "our DFT code", "energy_above_hull_meV_per_atom": 54, "magnetic_order": "none"}, "notes_on_the_results": {"notes": ["Part of In 5p lies far down, among the s bands, which pull its lower mark down to −12.9 eV, and can pull its centre too, which comes out at −4.68 eV, so neither is given as a value.", "Within 1.5 eV of the Fermi level the density of states, per eV and atom and averaged over about 0.1 eV, is highest (0.68) at −1.20 eV. Within 1.5 eV of the Fermi level it is lowest (0.033) at +0.30 eV."]}, "run_times": {"this_property": ["Our DFT code, r²SCAN single point with density of states (8 atoms, 7×7×7 k-mesh, 12×12×12 k-mesh for the density of states): 10 s on 16 vCPUs (AMD EPYC)."]}}